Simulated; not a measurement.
{"formula": "Ti2Fe2CoRhGa2", "space_group": "P-4m2", "property": "a calculation that gave no result", "of": {"calculation": "magnetocrystalline anisotropy", "settings": {"functional": "r2SCAN", "self-consistent": false}}, "method": {"name": "magnetocrystalline anisotropy, for the crystal as relaxed in r²SCAN", "program": "dft"}, "notes": ["The remaining notes are on the crystal's structure and ground state.", "r²SCAN puts the magnetic metals Cr, Fe and Co too low in energy beside many of their compounds, so one that has been made can seem unstable, most of all where that element is among its competing phases."], "caution": "The crystal's structure or ground state is in some doubt; see the notes after the results.", "structure": {"cell": {"a": 4.134, "c": 5.857}, "sites": [["Ti", "2g", 0, 0.5, 0.2442], ["Fe", "1a", 0, 0, 0], ["Fe", "1c", 0.5, 0.5, 0.5], ["Co", "1b", 0.5, 0.5, 0], ["Rh", "1d", 0, 0, 0.5], ["Ga", "2g", 0, 0.5, 0.7574]], "relaxed_in": "r²SCAN", "starting_structure": "a calculated one from the Open Quantum Materials Database"}, "ground_state": {"method": "r²SCAN", "program": "dft", "energy_above_hull_meV_per_atom": 44, "magnetic_order": "antiferromagnetic"}, "notes_on_the_results": {"notes": ["The anisotropy is not settled, since the spins' response to spin–orbit coupling comes out unstable. An unstable response may be the method's fault, or the calculated collinear order may be no minimum.", "The remaining notes are on the crystal's structure and ground state.", "DFT often gives a metal weak moments that the real one lacks, so this one's may not be real."]}, "run_times": {"this_calculation": ["r²SCAN single point with force-theorem magnetic anisotropy, stopped by an error, 3 runs (16 atoms, 250 k-points, spin-polarised): 2.2 to 4.5 min each on 16 vCPUs (AMD EPYC), summing to 9.2 min."]}}